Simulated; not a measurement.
{"formula": "Na2AgScF6", "space_group": "R3", "property": "electric field gradients and quadrupole couplings", "method": {"name": "r²SCAN", "program": "dft", "known_error": "In our tests on 74 crystals, 83 quadrupole couplings of various elements lay typically 10% from the measured ones, and within 25% four times in five, though small ones can be far off."}, "notes": ["The gradients are for atoms at rest. Vzz is the tensor's principal value of largest size. A coupling is the size of eQVzz/h, for the isotope's tabulated quadrupole moment Q (Stone, IAEA, INDC(NDS)-0833, 2021). A site's number counts its element's sites in the structure's order.", "The remaining notes are on the crystal's structure and ground state.", "r²SCAN puts Cu's and Ag's filled d levels too high, so such a compound's gap is typically 1 to 2 eV too narrow, and can close."], "structure": {"cell": {"a": 5.717, "c": 15.007}, "sites": [["Na", "3a", 0, 0, 0], ["Na", "3a", 0, 0, 0.4879], ["Ag", "3a", 0, 0, 0.2122], ["Sc", "3a", 0, 0, 0.6958], ["F", "9b", 0.0155, 0.7357, 0.608], ["F", "9b", 0.0151, 0.3728, 0.4279]], "relaxed_in": "r²SCAN", "starting_structure": "a calculated one from the Alexandria database"}, "values": {"sites": {"Na1": {"Vzz_1e21_V_per_m2": 0.71, "asymmetry": 0.0, "Vzz_axis": "along c", "isotope": "23Na", "quadrupole_coupling_size_MHz": 1.8, "highest_NQR_line_MHz": 0.898}, "Na2": {"Vzz_1e21_V_per_m2": 0.28, "asymmetry": 0.0, "Vzz_axis": "along c", "isotope": "23Na", "quadrupole_coupling_size_MHz": 0.714, "highest_NQR_line_MHz": 0.357}, "Ag": {"Vzz_1e21_V_per_m2": 3.7, "asymmetry": 0.0}, "Sc": {"Vzz_1e21_V_per_m2": 0.63, "asymmetry": 0.0, "isotope": "45Sc", "quadrupole_coupling_size_MHz": 3.33, "highest_NQR_line_MHz": 0.713}, "F1": {"Vzz_1e21_V_per_m2": 3.79, "asymmetry": 0.16}, "F2": {"Vzz_1e21_V_per_m2": 2.84, "asymmetry": 0.52}}}, "ground_state": {"method": "r²SCAN", "program": "dft", "energy_above_hull_meV_per_atom": 23, "magnetic_order": "none"}, "run_times": {"this_property": ["r²SCAN single point with electric field gradients (10 atoms, 320 k-points): 14 s on 4 vCPUs (Intel Xeon)."]}}